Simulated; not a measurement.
{"material": "BaZnPb", "space_group": "P6_3/mmc (194)", "method": "Plane-wave PAW DFT in our DFT code, on a perfect, fully ordered crystal, which may really be disordered, or stable only at another pressure or temperature. The main method, r²SCAN, relaxed it at 0 K within its space group, and searched its primitive cell for a lower electronic or magnetic state. Its Fermi surface is in r²SCAN, PBEsol, LAK (the meta-GGA of Lebeda, Aschebrock and Kümmel), HSE06 and r²SCAN with spin–orbit coupling, all from that structure and any moments, with no further search. Spin–orbit coupling is left out unless it's named. The interpolated bands were cut into sheets at a row of energies, for a thermal mean at 295 K, and Chambers's formula was summed over the electrons' semiclassical orbits on them, without magnetic breakdown. Except in any section on phonons, the scattering isn't calculated. Every state is assumed to have either the same mean free path λ or the same relaxation time, whose size then cancels from the weak-field Hall coefficient. In r²SCAN, PBEsol, LAK and HSE06 the sheets are the program's coarser ones, since the run with the usual ones failed. The Hall tensors for assumed scattering in r²SCAN, PBEsol, LAK and HSE06, at 295 K, and any bands' parts of them, come instead from further runs, in which our own code summed the weak-field limit of Chambers's formula over the sheets' triangles, with no orbits. Those sheets were cut at the usual accuracy.", "definitions": "The Hall tensor R is that of E = (R B) × J, and is negative for electrons. Its mean is a third of its trace. The Hall density is 1/|eR|, from that mean, and counts the carriers only for a single round pocket. ρλ is the resistivity times an equal path, and its mean is that of the mean conductivity. The Hall mobility is the size of the mean R over the mean resistivity, so in an anisotropic metal it mixes directions. It's left out where the anisotropy is extreme, or puts it above the mobility for every choice of axes. The ballistic conductance is per area of the named plane. x lies along a, y in the plane of a and b, and z at right angles to both.", "tests": "Our tests, as shares of a Hall tensor's largest component (or of 0.5e-10 m³/C, if that is more), for assumed scattering: in the main method, finer meshes and sheets moved about 4,000 metals' tensors at 0 K by a median 0.3%, about one in 100 by over 10%, and the worst by 56%. Our own sum over the triangles stands in for the orbits where the usual sheets failed, where ρλ differs over tenfold between directions, or where the tensors at 0 and 295 K lie very far apart. In PBEsol, VASP with BoltzTraP2 repeated 131 cells of up to 8 atoms within a median 2.5% for equal paths and 5% for equal times, though a tenth were over about 20% off, and the worst 73%. The finer settings moved the mean transverse magnetoresistance at 100 T nm by a median 0.3% of itself and up to 20%, where it's over 0.001%. HSE06's k-mesh is twice as coarse as the others', and neither it nor the phonons' meshes were tested.", "lab_check": "Our Hall coefficients missed their lab check, which was fixed beforehand for equal paths. In 15 nonmagnetic compounds at room temperature, two of them silicides and none an aluminide, the main method's differed from the measured ones by a median 59%, with one sign wrong, and 5 of 14 elements' signs were wrong too. For equal times the compounds' differed by 57%, with no sign wrong. With the phonons' own scattering they differed by 39%, with no sign wrong, in the 14 that gave a value. Most of the measurements are of films or were read off figures, and three doubtful ones were left out. Other studies of three of our worst misses, which we looked for only afterwards, differ from those used by up to tenfold and lie nearer to ours, so these figures may overstate our errors up to twofold.", "series": ["Crystals in P6_3/mmc with 2 Ba, 2 Zn and 2 X in the primitive cell: Hall coefficients"], "doubts": ["Some of these results are doubtful; see the notes after them."], "with_the_phonons'_scattering": "Its phonons weren't calculated, so its stability is unchecked too.", "Hall_coefficient_at_295_K_for_assumed_scattering_1e-10_m3_C": {"r²SCAN": {"equal_mean_free_paths": {"field along a": -54.9, "field along c": -65.9, "mean": -58.5}, "equal_relaxation_times": {"field along a": 7.17, "field along c": -318.0, "mean": -101.0}}, "PBEsol": {"equal_mean_free_paths": {"field along a": -43.6, "field along c": -47.1, "mean": -44.8}, "equal_relaxation_times": {"field along a": -10.3, "field along c": -150.0, "mean": -56.8}}, "LAK": {"equal_mean_free_paths": {"field along a": -57.0, "field along c": -35.4, "mean": -49.8}, "equal_relaxation_times": {"field along a": 75.3, "field along c": 109.0, "mean": 86.4}}, "HSE06": {"equal_mean_free_paths": {"field along a": -74.5, "field along c": -90.8, "mean": -79.9}, "equal_relaxation_times": {"field along a": 153.0, "field along c": 122.0, "mean": 143.0}}, "r²SCAN with spin–orbit coupling": {"equal_mean_free_paths": {"field along a": -44.8, "field along c": -66.4, "mean": -52.0}, "equal_relaxation_times": {"field along a": 12.0, "field along c": -168.0, "mean": -48.1}}}, "its_mean_for_equal_paths": {"sign": "All 5 methods with a value have it negative, though they share that assumption.", "range_across_methods_1e-10_m3_C": 35.1, "as_percent_of_their_mean_size": 62.0, "equal_times_give_the_opposite_sign_in": ["LAK", "HSE06"]}, "from_that_mean": {"r²SCAN": {"sign": "as of electrons", "Hall_density_1e22_per_cm3": 0.107, "Hall_density_per_atom": 0.0352, "Hall_mobility_for_each_nm_of_path_cm2_V_s": 4.68}, "PBEsol": {"sign": "as of electrons", "Hall_density_1e22_per_cm3": 0.139, "Hall_density_per_atom": 0.046, "Hall_mobility_for_each_nm_of_path_cm2_V_s": 5.2}, "r²SCAN with spin–orbit coupling": {"sign": "as of electrons", "Hall_density_1e22_per_cm3": 0.12, "Hall_density_per_atom": 0.0396, "Hall_mobility_for_each_nm_of_path_cm2_V_s": 4.36}}, "by_band_in_r²SCAN_for_equal_paths": {"about": "The bands near the Fermi level, upwards in energy, but for those with next to no part. Two that a screw axis sticks together on a face of the zone count as one.", "bands": [{"percent_of_the_conductivity": 0.0, "part_of_the_mean_Hall_coefficient_1e-10_m3_C": 0.148}, {"percent_of_the_conductivity": 48.0, "part_of_the_mean_Hall_coefficient_1e-10_m3_C": 37.3}, {"percent_of_the_conductivity": 52.0, "part_of_the_mean_Hall_coefficient_1e-10_m3_C": -96.0}]}, "magnetoresistance": {"about": "The rise of the resistivity in a field, in % and to no finer than 0.001, for equal paths. It depends only on the field times the path. A mean is over fields and currents along x, y and z. These values have no lab check.", "transverse_mean": {"r²SCAN": {"100 T nm": 2.9, "1000 T nm": 110.0}, "PBEsol": {"100 T nm": 1.8, "1000 T nm": 79.0}, "LAK": {"100 T nm": 3.4, "1000 T nm": 120.0}, "HSE06": {"100 T nm": 4.4, "1000 T nm": 150.0}, "r²SCAN with spin–orbit coupling": {"100 T nm": 1.7, "1000 T nm": 89.0}}, "longitudinal_mean": {"r²SCAN": {"100 T nm": 0.23, "1000 T nm": 2.8}, "PBEsol": {"100 T nm": 0.18, "1000 T nm": 2.7}, "LAK": {"100 T nm": 0.38, "1000 T nm": 4.2}, "HSE06": {"100 T nm": 0.49, "1000 T nm": 4.3}, "r²SCAN with spin–orbit coupling": {"100 T nm": 0.12, "1000 T nm": 2.3}}, "in_r²SCAN_at_100_T_nm": {"field along x": {"current along x": 0.31, "current along y": 1.5, "current along z": 2.1}, "field along y": {"current along x": 1.5, "current along y": 0.29, "current along z": 2.1}, "field along z": {"current along x": 5.1, "current along y": 5.1, "current along z": 0.091}}}, "Fermi_surface": {"r²SCAN": {"rho_lambda_1e-16_ohm_m2": {"along a": 100.0, "along c": 252.0, "mean": 125.0}, "mean_speed_1e5_m_s": 4.49, "ballistic_conductance_1e15_S_m2": {"(0001)": 0.0367, "(10-10)": 0.0679, "(11-20)": 0.0687, "(10-11)": 0.0649}}, "PBEsol": {"rho_lambda_1e-16_ohm_m2": {"along a": 68.8, "along c": 175.0, "mean": 86.2}, "mean_speed_1e5_m_s": 4.11, "ballistic_conductance_1e15_S_m2": {"(0001)": 0.0522, "(10-10)": 0.0983, "(11-20)": 0.1, "(10-11)": 0.0941}}, "LAK": {"rho_lambda_1e-16_ohm_m2": {"along a": 111.0, "along c": 278.0, "mean": 139.0}, "mean_speed_1e5_m_s": 4.28, "ballistic_conductance_1e15_S_m2": {"(0001)": 0.0333, "(10-10)": 0.0611, "(11-20)": 0.0617, "(10-11)": 0.0584}}, "HSE06": {"rho_lambda_1e-16_ohm_m2": {"along a": 147.0, "along c": 387.0, "mean": 185.0}, "mean_speed_1e5_m_s": 4.42, "ballistic_conductance_1e15_S_m2": {"(0001)": 0.0243, "(10-10)": 0.0461, "(11-20)": 0.0467, "(10-11)": 0.044}}, "r²SCAN with spin–orbit coupling": {"rho_lambda_1e-16_ohm_m2": {"along a": 100.0, "along c": 191.0, "mean": 119.0}, "mean_speed_1e5_m_s": 3.54, "ballistic_conductance_1e15_S_m2": {"(0001)": 0.0474, "(10-10)": 0.0701, "(11-20)": 0.0698, "(10-11)": 0.067}}}, "at_0_K": {"Hall_coefficient_1e-10_m3_C": {"r²SCAN": {"equal_mean_free_paths": {"field along a": -60.7, "field along c": -71.4, "mean": -64.3}, "equal_relaxation_times": {"field along a": 1.39, "field along c": -380.0, "mean": -126.0}}, "PBEsol": {"equal_mean_free_paths": {"field along a": -38.8, "field along c": -45.5, "mean": -41.0}, "equal_relaxation_times": {"field along a": -7.66, "field along c": -161.0, "mean": -58.9}}, "LAK": {"equal_mean_free_paths": {"field along a": -71.7, "field along c": -74.6, "mean": -72.6}, "equal_relaxation_times": {"field along a": 77.1, "field along c": 43.2, "mean": 65.8}}, "HSE06": {"equal_mean_free_paths": {"field along a": -90.7, "field along c": -94.7, "mean": -92.0}, "equal_relaxation_times": {"field along a": 162.0, "field along c": 103.0, "mean": 142.0}}, "r²SCAN with spin–orbit coupling": {"equal_mean_free_paths": {"field along a": -47.5, "field along c": -72.4, "mean": -55.8}, "equal_relaxation_times": {"field along a": 12.1, "field along c": -183.0, "mean": -53.0}}}, "largest_change_of_a_component_with_finer_meshes_and_sheets_in_r²SCAN": {"equal_mean_free_paths": {"1e-10_m3_C": 0.31, "percent_of_the_largest_component": 0.4}, "equal_relaxation_times": {"1e-10_m3_C": 1.6, "percent_of_the_largest_component": 0.4}}}, "copper_calculated_likewise": {"Hall_coefficient_at_295_K_1e-10_m3_C": {"with_the_phonons'_scattering": {"r²SCAN": -0.399, "PBEsol": -0.389, "RPBE": -0.477}, "equal_mean_free_paths": {"r²SCAN": -0.357, "PBEsol": -0.358, "LAK": -0.35, "HSE06": -0.375}, "equal_relaxation_times": {"r²SCAN": -0.452, "PBEsol": -0.453, "LAK": -0.444, "HSE06": -0.472}}, "transverse_magnetoresistance_at_100_T_nm_percent": {"r²SCAN": 0.027, "PBEsol": 0.027, "LAK": 0.027, "HSE06": 0.028}}, "structure_in_r²SCAN": {"conventional_cell": {"lengths_A": [4.7915, 4.7915, 9.9602], "angles_deg": [90.0, 90.0, 120.0]}, "primitive_vectors_A": [[4.7915, 0.0, 0.0], [-2.3958, 4.1496, 0.0], [0.0, 0.0, 9.9602]], "fractional_sites": [["Ba", 0.0, 0.0, 0.0], ["Ba", 0.0, 0.0, 0.5], ["Zn", 0.3333, 0.6667, 0.25], ["Zn", 0.6667, 0.3333, 0.75], ["Pb", 0.3333, 0.6667, 0.75], ["Pb", 0.6667, 0.3333, 0.25]]}, "notes_on_the_results": {"doubts": ["In HSE06 its Fermi surface is small, so a slight shift of its bands or slight doping could change these values greatly.", "For a field along at least one axis, the Hall coefficient's sign depends on the scattering.", "In r²SCAN its ρλ differs 2.5-fold between directions, so a polycrystal's Hall coefficient can lie far from this mean.", "In HSE06 the Hall tensor's terms change sharply with energy, which our row of energies may not resolve, so at 295 K it may be 10% off or more."]}, "run_times": ["r²SCAN relaxation of the crystal, with a search for lower electronic states, in our DFT code (6 atoms): 97 s on 32 vCPUs (Intel Xeon).", "r²SCAN Fermi sheets at 295 K, with their orbits in a magnetic field, in our DFT code, in which at least one calculation stopped for want of memory: 20 s on 16 vCPUs (AMD EPYC).", "r²SCAN Fermi sheets at 295 K, with their orbits in a magnetic field, in our DFT code (6 atoms): 82 s on 16 vCPUs (Intel Xeon).", "r²SCAN Fermi sheets at 0 K, with their orbits in a magnetic field, in our DFT code, 2 runs (6 atoms): 23 to 36 s each on 16 vCPUs (Intel Xeon).", "PBEsol Fermi sheets at 295 K, with their orbits in a magnetic field, in our DFT code, in which at least one calculation stopped for want of memory: 66 s on 16 vCPUs (Intel Xeon).", "PBEsol Fermi sheets at 295 K, with their orbits in a magnetic field, in our DFT code (6 atoms): 24 s on 16 vCPUs (Intel Xeon).", "PBEsol Fermi sheets at 0 K, with their orbits in a magnetic field, in our DFT code (6 atoms): 17 s on 16 vCPUs (Intel Xeon).", "LAK Fermi sheets at 295 K, with their orbits in a magnetic field, in our DFT code, in which at least one calculation stopped for want of memory: 53 s on 16 vCPUs (AMD EPYC).", "LAK Fermi sheets at 295 K, with their orbits in a magnetic field, in our DFT code (6 atoms): 22 s on 16 vCPUs (Intel Xeon).", "LAK Fermi sheets at 0 K, with their orbits in a magnetic field, in our DFT code (6 atoms): 46 s on 16 vCPUs (Intel Xeon).", "HSE06 Fermi sheets at 295 K, with their orbits in a magnetic field, in our DFT code, in which at least one calculation stopped for want of memory: 48 s on 16 vCPUs (Intel Xeon).", "HSE06 Fermi sheets at 295 K, with their orbits in a magnetic field, in our DFT code (6 atoms): 63 s on 16 vCPUs (Intel Xeon).", "HSE06 Fermi sheets at 0 K, with their orbits in a magnetic field, in our DFT code (6 atoms): 70 s on 16 vCPUs (Intel Xeon).", "r²SCAN with spin–orbit coupling Fermi sheets at 295 K, with their orbits in a magnetic field, in our DFT code (6 atoms): 121 s on 16 vCPUs (Intel Xeon).", "r²SCAN with spin–orbit coupling Fermi sheets at 0 K, with their orbits in a magnetic field, in our DFT code (6 atoms): 42 s on 16 vCPUs (Intel Xeon).", "r²SCAN Fermi sheets at 295 K, for the sum over their triangles, in our DFT code (6 atoms): 138 s on 16 vCPUs (AMD EPYC).", "PBEsol Fermi sheets at 295 K, for the sum over their triangles, in our DFT code (6 atoms): 34 s on 16 vCPUs (AMD EPYC 9755).", "LAK Fermi sheets at 295 K, for the sum over their triangles, in our DFT code (6 atoms): 184 s on 16 vCPUs (AMD EPYC).", "HSE06 Fermi sheets at 295 K, for the sum over their triangles, in our DFT code (6 atoms): 153 s on 16 vCPUs (AMD EPYC 9755)."]}